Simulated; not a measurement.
{"series": "Guests put into the same voids of amorphous Ni₅₀Ta₅₀, in which only the guest changes", "guest": "Cu", "host": "amorphous Ni₅₀Ta₅₀", "what": "One extra Cu atom, put in turn into each cell's roomiest void and the roomiest that lies 4.5 Å or more from that, and the lowest way that was found out of the place in which it comes to rest. That can be the site of a host atom, which it has pushed away. These are single hops, often uphill or with neighbours moving too, and not a path across the film.", "method": "Plane-wave PAW DFT in our DFT code, in neutral cells at the host's own lattice, with a Gaussian smearing of 0.1 eV and no vibrational terms. r²SCAN relaxed the atoms to about 0.025 eV/Å, and ran climbing-image elastic bands to 0.06, at the one k-point (¼, ¼, ¼) and without the program's default test that a top has only one unstable direction. Its energies are single points with a search for lower electronic states, on a shifted 2×2×2 mesh, with a smooth cutoff centred on 510 eV, and are extrapolated to no smearing. PBEsol and RPBE have the same structures, scaled to the host's volume in that functional, with no relaxation or search of their own, so a very low barrier can come out negative. They start from r²SCAN's state, or for a foreign guest from V to Ni afresh, with a moment on it.", "search": "The learned potential PET-MAD-S 1.6 let the guest fall, up to six times, to any lower state that it found within 2 Å or behind a barrier under 0.3 eV. It then pulled it in up to 16 directions until it rested in a well 2 Å or more away, and relaxed up to six of those paths. r²SCAN ran up to four of the lowest. From r²SCAN's start, another learned potential then made bands to up to 32 points around the guest, and r²SCAN ran up to three of the lowest. Where r²SCAN met a lower start, both searches proposed again from there, for up to six rounds in all. r²SCAN's lowest band from the last start that moves the guest 1.8 Å or more is given, with any that ends in a well preferred. In 1 of the voids a like guest's result pointed to a much lower path or site, so its path, or its whole structure with this guest in its place, was tried too, with more rounds from any lower start. ", "definitions": "The solution energy is the cell's with the guest, less the host's and that of an atom of the guest's element. Where the host relaxed to a lower state once the guest was taken out, that state is the reference (host_settled_by_eV). The barrier is the path's top over its start, and the top over the element is the sum of those two. Any settling of the glass along the path counts in its top and end. An element's reference is its crystal, relaxed in each functional: face-centred cubic Cu. A rate is (kT/h) exp(−barrier/kT), with that prefactor assumed, for a guest that is already at the start. It ignores the hop back, and so is no rate of diffusion. Neighbours lie within 0.45 Å of the sum of the two covalent radii. Charges and volumes are Bader's, and are null where the program warned of unstable basins at or beside the guest, and for Be, whose charges proved erratic. Moments are Hirshfeld's, and in a host that is otherwise no magnet a small one on the cell alone may be an artefact. atoms_near lists those within 3.6 Å of the guest, by their x, y and z from it in Å. band is at the one k-point, and gives each image's distance of the guest from its start in Å, and its energy in eV. Of the other bands, an unfinished one was usually stopped as too high, so its top is no saddle, and one to no well ends under 0.05 eV below its top. band's_warnings are the program's own codes. estimated_change_at_a_relaxed_volume_eV comes from the pressures and the bulk modulus, and isn't included in any value.", "lab_check": "This missed its check. In 16 scored cases in glasses of metals alone, the main method's mean barrier was on average 48% from the measured activation energy of diffusion (Hahn et al., 1987; Dörner and Mehrer, 1991; Sharma et al., 1994; Faupel et al., 2003; Rigoni et al., 2024), and too low in all, where our mark was 20%. So these single hops' barriers and rates shouldn't be taken for those of long-range diffusion. Changes between guests in one glass were off by a mean of 0.18 eV, or 65% of their measured size, and 8 of the 8 over 0.3 eV had the right sign. Ag's mean barrier in CuZr was 32% over a doubtful measurement that we had set aside beforehand. No solution energy was checked.", "known_errors": "Sites differ, so in nitrides and carbides a case's mean solution energy has a standard error of about 0.24 eV (34% of its typical size), and its mean barrier one of 0.23 eV (18%). In other hosts those are 0.16 eV (26%) and 0.18 eV (16%). A missed path leaves a barrier too high, and a missed site leaves a solution energy too high and usually its barrier too low. A settling of the glass that no run exposed counts as binding, and leaves a solution energy too low. The later rounds of the search lowered the first round's top by over 0.1 eV in 161 of 791 voids. In 5% of hops the motion across the top is chiefly the host's, so the barrier of the guest's own step may differ. In 15 cases, a search twice as hard from another seed moved 90 solution energies by a mean of 0.24 eV (31% of their mean size): 22 down and 14 up by over 0.1 eV, and at worst by 2.0. It moved 88 barriers by a mean of 0.29 eV (22% of their mean size): 22 down and 24 up by over 0.1 eV, and at worst by 2.5. It moved those 15 cases' mean barriers by a mean of 0.16 eV (12% of their mean size). Going from the one k-point to the mesh moved 1309 barriers of voids and vacancies by a mean of 0.05 eV (5% of their mean size), and a 3×3×3 mesh then moved 16 voids' barriers by a mean of 0.02 eV (1% of their mean size). VASP's r²SCAN, on the same structures, differed from 23 barriers by a mean of 0.005 eV (0.5% of their mean size). The test of a top's order left 13 voids' barriers unchanged, 12 of them in metallic glasses. Three more, in trial cells of nitrides, gave no comparison, as the repeat found a lower start. No larger cell was tried.", "the_host": {"cells": "3 periodic cells with no surface, chosen from four or five for a low energy and no strong Bragg peak, though so small a cell can be partly ordered or demixed. Learned potentials quenched them from the melt (NEP89, under 1 GPa, at about 2 and 8 K/ps). The learned PET-MAD-S 1.6 annealed each briefly and kept whichever of 450 or more local disturbances, swaps of unlike atoms among them, lowered it, and r²SCAN relaxed it to about zero stress. Such a glass can still settle further, and a deposited film can be more porous, less pure or crystalline.", "atoms_in_a_cell": {"Ni": 50, "Ta": 50}, "in_r²SCAN_without_spin": {"density_g_cm3": 13.91, "one_cell's_rough_bulk_modulus_GPa": 230, "states_at_the_Fermi_level_per_eV_and_atom": 0.83, "mean_Bader_charges_e": {"Ni": -0.81, "Ta": 0.81}}}, "over_the_voids": {"solution_energy_eV": {"count": 6, "mean": {"r²SCAN": 0.71, "PBEsol": 0.64, "RPBE": 0.66}, "r²SCAN's_range": [0.47, 1.05], "r²SCAN's_standard_error": 0.08, "methods'_agreement_beyond_0.05_eV": {"on_each_member's_sign": {"agree": 6, "disagree": 0}, "on_each_pair's_order": {"agree": 11, "disagree": 2, "too_close_to_tell": 2}}}, "barrier_eV": {"count": 6, "mean": {"r²SCAN": 1.45, "PBEsol": 1.43, "RPBE": 1.33}, "r²SCAN's_range": [0.75, 2.37], "r²SCAN's_standard_error": 0.24, "methods'_agreement_beyond_0.05_eV": {"on_each_member's_sign": {"agree": 6, "disagree": 0}, "on_each_pair's_order": {"agree": 14, "disagree": 0, "too_close_to_tell": 1}}}, "top_over_the_element_eV": {"count": 6, "mean": {"r²SCAN": 2.16, "PBEsol": 2.07, "RPBE": 1.99}, "r²SCAN's_range": [1.48, 2.95], "r²SCAN's_standard_error": 0.22, "methods'_agreement_beyond_0.05_eV": {"on_each_member's_sign": {"agree": 6, "disagree": 0}, "on_each_pair's_order": {"agree": 14, "disagree": 0, "too_close_to_tell": 1}}}}, "voids": [{"cell": 1, "took_the_site_of_a_host_atom": "Ni", "solution_energy_eV": {"r²SCAN": 0.61, "PBEsol": 0.55, "RPBE": 0.64}, "barrier_eV": {"r²SCAN": 0.99, "PBEsol": 1.04, "RPBE": 0.97}, "top_over_the_element_eV": {"r²SCAN": 1.6, "PBEsol": 1.59, "RPBE": 1.61}, "end_over_start_eV": {"r²SCAN": 0.28, "PBEsol": 0.26, "RPBE": 0.27}, "log10_of_the_hop's_rate_per_s": {"100 °C": {"r²SCAN": -0.4, "PBEsol": -1.2, "RPBE": -0.2, "spread": 1.0}, "400 °C": {"r²SCAN": 5.8, "PBEsol": 5.3, "RPBE": 5.9, "spread": 0.6}}, "in_r²SCAN": {"start's_distance_from_the_void_Å": 1.1, "at_the_start": {"neighbours": {"Ni": {"count": 4, "shortest_Å": 2.34, "mean_Å": 2.5}, "Ta": {"count": 7, "shortest_Å": 2.54, "mean_Å": 2.77}}, "charge_e": -0.64, "volume_Å³": 13.1, "moment_μB": 0.0}, "host_atoms_displaced_over_1_Å_at_the_start": {"Ni": 2}, "rise_in_the_cell's_pressure_on_insertion_GPa": 1.63, "estimated_change_at_a_relaxed_volume_eV": {"solution_energy": -0.05, "barrier": -0.04}, "at_the_top": {"neighbours": {"Ni": {"count": 4, "shortest_Å": 2.24, "mean_Å": 2.55}, "Ta": {"count": 6, "shortest_Å": 2.46, "mean_Å": 2.7}}, "charge_e": -0.63, "volume_Å³": 13.2, "moment_μB": 0.0, "atoms_near": "Ni -1.53 1.50 0.63; Ni 1.61 -0.26 -1.66; Ta 0.55 0.23 2.39; Ta -0.51 -2.20 -1.06; Ta -0.71 0.68 -2.37; Ta 1.97 -1.50 0.85; Ni -2.46 -0.50 -0.89; Ta -2.30 -0.71 1.70; Ni -0.15 -2.31 1.85; Ta 2.14 2.12 0.62; Ni 1.62 2.19 -1.86"}, "moving_most_across_the_top": "the guest", "at_the_end": {"neighbours": {"Ni": {"count": 5, "shortest_Å": 2.32, "mean_Å": 2.46}, "Ta": {"count": 5, "shortest_Å": 2.48, "mean_Å": 2.63}}, "charge_e": -0.59, "volume_Å³": 12.5, "moment_μB": 0.0}, "jump_Å": 2.43, "neighbours_left_behind": 5, "other_atoms_that_moved_over_1_Å": ["Ni 1.6", "Ta 1.5"], "band": [[0.0, 0.0], [0.2, 0.09], [0.6, 0.5], [1.2], [1.5, 0.78], [1.8, 0.66], [2.1, 0.49], [2.3, 0.27], [2.4, 0.16]], "other_bands'_tops_eV": ["0.86", "0.86", "1.43", "1.43 (unfinished)", "1.63 (unfinished)"], "moved_with_spin": false, "rise_in_the_cell's_pressure_from_start_to_top_GPa": 0.52}}, {"cell": 1, "solution_energy_eV": {"r²SCAN": 0.47, "PBEsol": 0.45, "RPBE": 0.49}, "end_over_start_eV": {"PBEsol": 1.5, "RPBE": 1.41}, "log10_of_the_hop's_rate_per_s": {"100 °C": {"r²SCAN": -11.4, "PBEsol": -11.9, "RPBE": -10.4, "spread": 1.5}, "400 °C": {"r²SCAN": -0.3, "PBEsol": -0.6, "RPBE": 0.3, "spread": 0.9}}, "in_r²SCAN": {"start's_distance_from_the_void_Å": 0.4, "at_the_start": {"neighbours": {"Ni": {"count": 5, "shortest_Å": 2.31, "mean_Å": 2.57}, "Ta": {"count": 6, "shortest_Å": 2.42, "mean_Å": 2.63}}, "charge_e": -0.72, "volume_Å³": 12.6, "moment_μB": 0.0}, "host_atoms_displaced_over_1_Å_at_the_start": {}, "rise_in_the_cell's_pressure_on_insertion_GPa": 1.73, "estimated_change_at_a_relaxed_volume_eV": {"solution_energy": -0.06, "barrier": -0.04}, "at_the_top": {"neighbours": {"Ni": {"count": 4, "shortest_Å": 2.32, "mean_Å": 2.51}, "Ta": {"count": 6, "shortest_Å": 2.46, "mean_Å": 2.71}}, "charge_e": -0.55, "volume_Å³": 13.0, "moment_μB": 0.0}, "moving_most_across_the_top": "Ni, 2.4 Å from the guest", "at_the_end": {"neighbours": {"Ni": {"count": 6, "shortest_Å": 2.45, "mean_Å": 2.56}, "Ta": {"count": 6, "shortest_Å": 2.47, "mean_Å": 2.76}}, "charge_e": -0.5, "volume_Å³": 12.5, "moment_μB": 0.0}, "jump_Å": 4.14, "neighbours_left_behind": 8, "other_atoms_that_moved_over_1_Å": ["Ni 3.6", "Ta 1.5", "Ni 1.0", "Ta 1.0"], "band": [[0.0, 0.0], [0.5, 0.72], [1.4, 0.85], [1.9, 0.66], [2.1, 1.11], [2.3, 1.31], [2.5, 1.44], [3.0], [3.6, 1.49], [4.0, 1.39], [4.1, 1.27]], "other_bands'_tops_eV": ["2.17", "1.80 (unfinished)", "1.93 (unfinished)", "2.22 (unfinished)", "2.31 (unfinished)"], "moved_with_spin": false, "rise_in_the_cell's_pressure_from_start_to_top_GPa": 0.48}}, {"cell": 2, "took_the_site_of_a_host_atom": "Ta", "solution_energy_eV": {"r²SCAN": 0.73, "PBEsol": 0.68, "RPBE": 0.72}, "barrier_eV": {"r²SCAN": 0.75, "PBEsol": 0.73, "RPBE": 0.72}, "top_over_the_element_eV": {"r²SCAN": 1.48, "PBEsol": 1.4, "RPBE": 1.44}, "end_over_start_eV": {"r²SCAN": -0.28, "PBEsol": -0.26, "RPBE": -0.19}, "log10_of_the_hop's_rate_per_s": {"100 °C": {"r²SCAN": 2.7, "PBEsol": 3.1, "RPBE": 3.2, "spread": 0.5}, "400 °C": {"r²SCAN": 7.5, "PBEsol": 7.7, "RPBE": 7.8, "spread": 0.3}}, "in_r²SCAN": {"start's_distance_from_the_void_Å": 1.5, "at_the_start": {"neighbours": {"Ni": {"count": 4, "shortest_Å": 2.64, "mean_Å": 2.76}, "Ta": {"count": 8, "shortest_Å": 2.57, "mean_Å": 2.87}}, "charge_e": -0.58, "volume_Å³": 14.6, "moment_μB": 0.0, "atoms_near": "Ta -1.44 -1.69 1.28; Ta 1.47 1.03 -1.87; Ni -0.42 2.50 -0.73; Ni 2.34 -1.01 -0.81; Ta 2.37 0.34 1.29; Ni 1.24 -1.96 1.47; Ta -2.70 0.69 -0.07; Ta -1.18 0.96 2.44; Ta -1.51 -1.40 -2.14; Ni 1.45 2.54 0.61; Ta 0.60 -2.85 -0.84; Ni 0.97 -1.29 -2.81; Ta -1.95 1.45 -2.43"}, "host_atoms_displaced_over_1_Å_at_the_start": {"Ni": 2, "Ta": 2}, "rise_in_the_cell's_pressure_on_insertion_GPa": 1.99, "estimated_change_at_a_relaxed_volume_eV": {"solution_energy": -0.08, "barrier": 0.0}, "at_the_top": {"neighbours": {"Ni": {"count": 6, "shortest_Å": 2.31, "mean_Å": 2.47}, "Ta": {"count": 7, "shortest_Å": 2.57, "mean_Å": 2.98}}, "charge_e": -0.4, "volume_Å³": 12.3, "moment_μB": 0.0}, "moving_most_across_the_top": "Ni, 2.3 Å from the guest", "at_the_end": {"neighbours": {"Ni": {"count": 6, "shortest_Å": 2.32, "mean_Å": 2.57}, "Ta": {"count": 7, "shortest_Å": 2.55, "mean_Å": 2.94}}, "charge_e": -0.4, "volume_Å³": 13.0, "moment_μB": 0.0}, "jump_Å": 3.01, "neighbours_left_behind": 7, "other_atoms_that_moved_over_1_Å": ["Ni 2.8", "Ta 2.0", "Ni 1.1"], "band": [[0.0, 0.0], [0.2, 0.1], [0.4, 0.38], [1.3, 0.7], [1.6, 0.14], [1.8, 0.12], [2.5, 0.43], [3.1, 0.6], [3.1, 0.76], [3.1, 0.68], [3.0, -0.2]], "other_bands'_tops_eV": ["1.62", "2.17 (unfinished)", "2.23 (unfinished)", "2.33 (unfinished)", "2.74 (unfinished)"], "moved_with_spin": false, "rise_in_the_cell's_pressure_from_start_to_top_GPa": 0.0}}, {"cell": 2, "took_the_site_of_a_host_atom": "Ta", "solution_energy_eV": {"r²SCAN": 1.05, "PBEsol": 1.1, "RPBE": 1.08}, "barrier_eV": {"r²SCAN": 1.4, "PBEsol": 1.28, "RPBE": 1.17}, "top_over_the_element_eV": {"r²SCAN": 2.45, "PBEsol": 2.38}, "end_over_start_eV": {"r²SCAN": 0.47, "PBEsol": 0.5, "RPBE": 0.43}, "log10_of_the_hop's_rate_per_s": {"100 °C": {"r²SCAN": -6.1, "PBEsol": -4.4, "RPBE": -2.9, "spread": 3.2}, "400 °C": {"r²SCAN": 2.6, "PBEsol": 3.6, "RPBE": 4.4, "spread": 1.8}}, "in_r²SCAN": {"start's_distance_from_the_void_Å": 2.3, "at_the_start": {"neighbours": {"Ni": {"count": 4, "shortest_Å": 2.36, "mean_Å": 2.58}, "Ta": {"count": 8, "shortest_Å": 2.4, "mean_Å": 2.87}}, "charge_e": -0.57, "volume_Å³": 13.7, "moment_μB": 0.0, "atoms_near": "Ni 1.11 -0.18 -2.07; Ta -1.42 -0.68 1.82; Ni -0.27 -2.14 -1.41; Ni 1.52 -0.84 1.92; Ta 2.37 1.18 -0.11; Ta 0.09 2.42 -1.18; Ta -1.60 -0.02 -2.31; Ni -2.38 -1.46 -0.37; Ta 2.09 -1.94 -0.24; Ta -2.52 1.41 -0.39; Ta -0.03 -3.03 1.29; Ta 0.81 1.32 2.94; Ta -1.18 2.77 1.92"}, "host_atoms_displaced_over_1_Å_at_the_start": {"Ni": 1, "Ta": 1}, "rise_in_the_cell's_pressure_on_insertion_GPa": 2.29, "estimated_change_at_a_relaxed_volume_eV": {"solution_energy": -0.1, "barrier": -0.01}, "at_the_top": {"neighbours": {"Ni": {"count": 2, "shortest_Å": 2.47, "mean_Å": 2.72}, "Ta": {"count": 6, "shortest_Å": 2.36, "mean_Å": 2.52}}, "charge_e": -0.9, "volume_Å³": 13.9, "moment_μB": 0.0, "atoms_near": "Ta 0.08 0.88 -2.18; Ta -0.98 -2.19 0.24; Ta -1.42 1.10 1.63; Ni 1.73 1.54 0.84; Ta 2.37 -0.50 -0.68; Ta 0.78 -0.38 2.46; Ta -2.62 -0.15 -1.01; Ni 0.15 2.92 -0.59; Ni 0.85 -1.73 -2.37; Ni -2.01 2.31 -1.21; Ni 1.59 -2.56 1.39; Ni -3.20 -0.76 1.44"}, "moving_most_across_the_top": "the guest", "at_the_end": {"neighbours": {"Ni": {"count": 3, "shortest_Å": 2.23, "mean_Å": 2.45}, "Ta": {"count": 9, "shortest_Å": 2.35, "mean_Å": 2.9}}, "charge_e": -0.64, "volume_Å³": 13.1, "moment_μB": 0.0}, "jump_Å": 3.02, "neighbours_left_behind": 7, "other_atoms_that_moved_over_1_Å": ["Ni 1.7", "Ta 1.6"], "band": [[0.0, 0.0], [0.1, 0.09], [0.4, 0.22], [0.9, 0.36], [1.2, 0.56], [1.4, 1.05], [1.8, 1.35], [2.1, 1.15], [2.4, 0.75], [2.7, 0.51], [3.0, 0.45]], "other_bands'_tops_eV": ["1.41", "2.09", "1.54 (unfinished)", "1.64 (unfinished)", "1.64 (unfinished)"], "moved_with_spin": false, "rise_in_the_cell's_pressure_from_start_to_top_GPa": 0.1}}, {"cell": 3, "took_the_site_of_a_host_atom": "Ni", "solution_energy_eV": {"r²SCAN": 0.58, "PBEsol": 0.49, "RPBE": 0.49}, "barrier_eV": {"r²SCAN": 2.37, "RPBE": 2.09}, "top_over_the_element_eV": {"r²SCAN": 2.95, "PBEsol": 2.75, "RPBE": 2.58}, "end_over_start_eV": {"r²SCAN": 1.88, "PBEsol": 1.72, "RPBE": 1.56}, "log10_of_the_hop's_rate_per_s": {"100 °C": {"r²SCAN": -19.2, "PBEsol": -17.6, "RPBE": -15.3, "spread": 3.9}, "400 °C": {"r²SCAN": -4.6, "PBEsol": -3.8, "RPBE": -2.5, "spread": 2.1}}, "in_r²SCAN": {"start's_distance_from_the_void_Å": 1.7, "at_the_start": {"neighbours": {"Ni": {"count": 5, "shortest_Å": 2.37, "mean_Å": 2.47}, "Ta": {"count": 8, "shortest_Å": 2.6, "mean_Å": 2.98}}, "charge_e": -0.39, "volume_Å³": 13.0, "moment_μB": 0.0}, "host_atoms_displaced_over_1_Å_at_the_start": {"Ni": 1}, "rise_in_the_cell's_pressure_on_insertion_GPa": 1.82, "estimated_change_at_a_relaxed_volume_eV": {"solution_energy": -0.07, "barrier": -0.07}, "at_the_top": {"neighbours": {"Ni": {"count": 3, "shortest_Å": 2.29, "mean_Å": 2.42}, "Ta": {"count": 5, "shortest_Å": 2.41, "mean_Å": 2.58}}, "charge_e": -0.52, "volume_Å³": 13.0, "moment_μB": 0.0}, "moving_most_across_the_top": "the guest", "at_the_end": {"neighbours": {"Ni": {"count": 4, "shortest_Å": 2.34, "mean_Å": 2.52}, "Ta": {"count": 7, "shortest_Å": 2.48, "mean_Å": 2.76}}, "charge_e": -0.67, "volume_Å³": 13.1, "moment_μB": 0.0}, "jump_Å": 2.64, "neighbours_left_behind": 7, "other_atoms_that_moved_over_1_Å": ["Ta 1.7", "Ni 1.4", "Ni 1.3", "Ni 1.3", "Ni 1.1", "Ni 1.0"], "band": [[0.0, 0.0], [0.3, 0.2], [0.1, 0.8], [1.4, 2.33], [2.0, 2.11], [2.3, 1.95], [2.6, 1.85]], "other_bands'_tops_eV": ["3.18", "3.03 (to no well)", "2.45 (unfinished)", "3.08 (unfinished)", "3.90 (unfinished)"], "moved_with_spin": false, "rise_in_the_cell's_pressure_from_start_to_top_GPa": 0.76}}, {"cell": 3, "doubts": ["Some of these results are doubtful; see the notes after them."], "solution_energy_eV": {"r²SCAN": 0.8, "PBEsol": 0.55, "RPBE": 0.55}, "barrier_eV": {"r²SCAN": 1.4, "PBEsol": 1.46, "RPBE": 1.3}, "top_over_the_element_eV": {"r²SCAN": 2.2, "PBEsol": 2.01, "RPBE": 1.85}, "end_over_start_eV": {"r²SCAN": 0.67, "PBEsol": 0.68, "RPBE": 0.57}, "log10_of_the_hop's_rate_per_s": {"100 °C": {"r²SCAN": -6.0, "PBEsol": -6.8, "RPBE": -4.7, "spread": 2.1}, "400 °C": {"r²SCAN": 2.7, "PBEsol": 2.2, "RPBE": 3.4, "spread": 1.2}}, "in_r²SCAN": {"start's_distance_from_the_void_Å": 1.4, "at_the_start": {"neighbours": {"Ni": {"count": 6, "shortest_Å": 2.33, "mean_Å": 2.45}, "Ta": {"count": 5, "shortest_Å": 2.49, "mean_Å": 2.63}}, "charge_e": -0.53, "volume_Å³": 11.6, "moment_μB": 0.0}, "host_atoms_displaced_over_1_Å_at_the_start": {"Ni": 6, "Ta": 3}, "rise_in_the_cell's_pressure_on_insertion_GPa": 1.28, "estimated_change_at_a_relaxed_volume_eV": {"solution_energy": -0.03, "barrier": -0.05}, "at_the_top": {"neighbours": {"Ni": {"count": 5, "shortest_Å": 2.37, "mean_Å": 2.43}, "Ta": {"count": 6, "shortest_Å": 2.51, "mean_Å": 2.81}}, "charge_e": -0.48, "volume_Å³": 12.6, "moment_μB": 0.0, "atoms_near": "Ni -1.34 1.67 -1.03; Ni 0.02 -0.19 -2.38; Ni 1.82 -1.07 1.21; Ni -2.16 -0.50 1.08; Ni 1.05 1.81 -1.38; Ta -0.20 -2.31 -0.97; Ta -0.80 1.56 1.90; Ta 2.16 1.19 0.89; Ta -0.17 -2.08 2.10; Ta 2.54 -1.02 -1.23; Ta -2.85 -0.70 -1.27"}, "moving_most_across_the_top": "Ni, 7.1 Å from the guest", "at_the_end": {"neighbours": {"Ni": {"count": 5, "shortest_Å": 2.39, "mean_Å": 2.5}, "Ta": {"count": 7, "shortest_Å": 2.64, "mean_Å": 2.91}}, "charge_e": -0.44, "volume_Å³": 13.1, "moment_μB": 0.0}, "jump_Å": 2.23, "neighbours_left_behind": 4, "other_atoms_that_moved_over_1_Å": ["Ni 2.2", "Ta 2.1", "Ni 1.9", "Ni 1.3", "Ni 1.3", "Ta 1.2"], "band": [[0.0, 0.0], [0.3, 0.41], [0.7, 1.24], [1.3, 1.16], [1.6, 1.12], [1.7, 1.28], [1.7, 1.47], [1.8, 1.26], [2.0, 1.31], [2.2, 1.03], [2.2, 0.66]], "other_bands'_tops_eV": ["1.47", "1.90", "1.92", "1.75 (unfinished)", "2.19 (unfinished)", "2.23 (unfinished)"], "moved_with_spin": false, "rise_in_the_cell's_pressure_from_start_to_top_GPa": 0.75}, "notes_on_the_results": {"doubts": ["The motion across the top is chiefly that of other atoms, so the barrier of the hopping atom's own step may differ."]}}], "run_times": ["a search for paths on the learned potential PET-MAD-S 1.6 (101 atoms): 3,485 s on 16 vCPUs (AMD EPYC).", "r²SCAN relaxations and elastic bands in our DFT code, for a guest in a void, 16 runs (101 atoms): 60 to 145 s each on one H200.", "searches for saddles and their ends with a learned potential, and not DFT, 8 runs (101 atoms): 76 to 160 s each on one shared H100.", "searches for lower electronic states, and single points in r²SCAN, PBEsol and RPBE, in our DFT code, 7 runs (100 to 101 atoms): 58 to 178 s each on one H200.", "r²SCAN relaxations and elastic bands in our DFT code, for a guest in a void (101 atoms): 62 s on one H100.", "searches for lower electronic states, and single points in r²SCAN, PBEsol and RPBE, in our DFT code, 2 runs (100 to 101 atoms): 60 to 226 s each on one H100.", "a search for paths on the learned potential PET-MAD-S 1.6, 2 runs (101 atoms): 1,706 to 2,090 s each on 4 vCPUs (AMD EPYC, Intel Xeon).", "r²SCAN relaxation of an element's crystal in our DFT code (1 atoms): 9 s on 8 vCPUs (AMD EPYC).", "PBEsol relaxation of an element's crystal in our DFT code (1 atoms): 7 s on 8 vCPUs (AMD EPYC).", "RPBE relaxation of an element's crystal in our DFT code (1 atoms): 8 s on 8 vCPUs (AMD EPYC)."]}